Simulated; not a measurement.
{"formula": "Mg4NbPd5", "space_group": "P4/mmm", "property": "orbital make-up of the electronic states", "method": {"name": "r²SCAN, with Löwdin's projections of the states", "program": "our DFT code", "known_error": "In our tests on 61 crystals, our DFT code and VASP agreed within 0.05 eV on a centre and 1 point on a share nine times in ten, but another choice of orbitals often changes a share by 10 to 60% of itself, and typically moves a centre by 0.1 eV, or by 0.3 for an early metal's d and 0.7 for a metal's p."}, "notes": ["Our DFT code projects the states on free atoms' orbitals, made orthogonal by Löwdin's method, and our own script averages over energy, so counts and shares are approximate.", "A shell's centre is the mean energy of the middle 80% of its filled states, over all its element's atoms, and its marks are the means around their 10% and 90% points. Its count includes its share of the bonds, so a formally empty shell has one too.", "Energies are from the Fermi level, and states are counted down to −12 eV, or −17 for Nb 4d. A shell may have gaps between its marks, so its centre is a mean and needn't be a level. Weight in a distant band can pull a mark far out, and the centre too.", "Densities of states are of both spins, and are converged to about 5%, except beside narrow peaks and in dips. Those at the Fermi level are averaged over about 0.1 eV, so beside a steep edge they take in its tail."], "caution": "Some of these results are doubtful; see the notes after them.", "values": {"filled_shells": {"Nb 4d": {"electrons_per_atom": 4.2, "centre_eV": -2.18, "lower_mark_eV": -4.8, "upper_mark_eV": -0.3}, "Pd 4d": {"electrons_per_atom": 9.5, "centre_eV": -3.42, "lower_mark_eV": -4.7, "upper_mark_eV": -2.1}}, "states_at_the_fermi_level_per_eV_per_atom": 0.36, "mean_states_per_eV_per_atom_in_ranges_from_the_fermi_level": {"−1.5 to 0 eV": 0.41, "−0.3 to 0 eV": 0.36, "0 to 0.3 eV": 0.38, "0 to 1.5 eV": 0.42}, "shares_at_the_fermi_level_percent": {"Nb 4d": 36, "Pd 4d": 18, "the rest": 46}, "states_at_the_fermi_level_per_eV_per_atom_of_its_element": {"Nb 4d": 1.27, "Pd 4d": 0.13}}, "structure": {"cell": {"a": 2.974, "c": 17.773}, "sites": [["Mg", "2g", 0, 0, 0.206], ["Mg", "2g", 0, 0, 0.4022], ["Nb", "1a", 0, 0, 0], ["Pd", "1d", 0.5, 0.5, 0.5], ["Pd", "2h", 0.5, 0.5, 0.1064], ["Pd", "2h", 0.5, 0.5, 0.3042]], "relaxed_in": "r²SCAN", "starting_structure": "a calculated one from the Alexandria database"}, "ground_state": {"method": "r²SCAN", "program": "our DFT code", "energy_above_hull_meV_per_atom": 27, "magnetic_order": "none"}, "notes_on_the_results": {"notes": ["Within 1.5 eV of the Fermi level the density of states, per eV and atom and averaged over about 0.1 eV, is highest (0.50) at −0.85 eV. Within 1.5 eV of the Fermi level it is lowest (0.35) at −0.05 eV.", "The rest of the states lies in shells that aren't named, such as most elements' outer s, or in no orbital, as between the atoms. At the Fermi level it is so large that the named shells are a poor description. Most metals' empty p shells aren't projected on, so their neighbours' counts and shares take in part of that weight."]}, "run_times": {"this_property": ["Our DFT code, r²SCAN single point with density of states (10 atoms, 432 k-points, 1,936-point k-mesh for the density of states): 22 s on 16 vCPUs (AMD EPYC)."]}}